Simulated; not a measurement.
{"property": "segregation of a dopant, solute or vacancy to a planar fault", "host": "Ir", "host_structure": "fcc", "fault": "coherent twin boundary on (1 1 1)", "guest": "Zn on a site of Ir", "series": ["Guests on sites of Ir at the coherent twin boundary on (1 1 1) in fcc Ir"], "definition": "A segregation energy is that of the cell with the guest at a site, less that with it at the reference, 8.9 Å from the fault's middle. A negative one means that the fault binds the guest.", "method": "r²SCAN, with plane waves and PAW, in a fixed periodic cell of 192 sites, in which the faults lie 18 Å apart and the guest 9.4 Å from its images. The learned potential PET-MAD, which knows no charge, relaxed 15 starts, with the guest or its neighbours pushed off each site. r²SCAN relaxed every atom, from each ideal site, keeping each start's symmetry. The plane waves faded out smoothly about a cutoff of 570 eV, with Gaussian smearing of 0.2 eV, and energies are taken to zero width. It was relaxed on 4×4×1 k-points, and its energy is on 7×7×2. The DFT code's search for lower electronic states ran on each final structure, on the coarser mesh, and included magnetic ones. PBEsol and RPBE repeated the main sites as single points on r²SCAN's structures, at 330 and 330 eV. The structures were scaled by 0.996 for PBEsol and 1.011 for RPBE, which brings the pure host to that functional's own volume. There is no spin–orbit coupling, and no vibration or temperature. Neighbours are listed out to 3.32 Å, or to 1.22 times the nearest one's distance if that is more.", "known_errors": "No segregation energy has been checked directly. The changes that they imply in an intrinsic fault's energy missed their check against four measured alloys of Cu and Ag, with 5 to 10% of solute: all fell, as measured, but the median error was 75% (8 mJ/m²), and the three of Cu fell too far. Wider or longer cells, or denser k-meshes, moved the energies of ten substitutional solutes in nonmagnetic elemental metals by 0.005 eV (5%) on average, and at most by 0.02. Larger cells weren't tried in compounds. A search with three times the starts and no symmetry changed one of 13 cases drawn at random, none of them an interstitial, by over 0.01 eV. That was Ni in TiN, by 0.06, which can leave its site in several directions. A metal's expansion is an estimate, corrected by the finer mesh's stress and a guessed stiffness, and can differ by 0.05 Å from its relaxed structure's.", "segregation_energy_on_the_site_nearest_the_fault's_middle_eV": {"r2SCAN": -0.17, "PBEsol": -0.176, "RPBE": -0.16}, "agreement": "The methods agree on the sign. They span 0.016, or 9% of their mean size.", "sites": [{"height_ang": 0.0, "segregation_energy_eV": {"r2SCAN": -0.17, "PBEsol": -0.176, "RPBE": -0.16}, "r2SCAN": {"without_the_guest": {"stacking": "hexagonal", "neighbours_ang": "6 Ir at 2.719, 6 Ir at 2.727", "bader_charge_e": -0.02}, "neighbours_ang": "12 Ir at 2.723", "move_off_the_site_ang": 0.0, "bader_charge_e": 0.69, "segregation_on_the_coarser_mesh_eV": -0.16}}, {"height_ang": -2.23, "segregation_energy_eV": {"r2SCAN": -0.105, "PBEsol": -0.086, "RPBE": -0.082}, "r2SCAN": {"without_the_guest": {"stacking": "cubic", "neighbours_ang": "3 Ir at 2.710, 6 Ir at 2.719, 3 Ir at 2.727", "bader_charge_e": 0.01}, "neighbours_ang": "6 Ir at 2.712, 6 Ir at 2.726", "move_off_the_site_ang": 0.01, "bader_charge_e": 0.71, "segregation_on_the_coarser_mesh_eV": -0.108}}, {"height_ang": -4.44, "segregation_energy_eV": {"r2SCAN": 0.04}, "r2SCAN": {"without_the_guest": {"stacking": "cubic", "neighbours_ang": "3 Ir at 2.710, 9 Ir at 2.720", "bader_charge_e": 0.0}, "neighbours_ang": "6 Ir at 2.715, 6 Ir at 2.722", "move_off_the_site_ang": 0.01, "bader_charge_e": 0.7, "segregation_on_the_coarser_mesh_eV": 0.04}}, {"height_ang": -6.66, "segregation_energy_eV": {"r2SCAN": 0.018}, "r2SCAN": {"without_the_guest": {"stacking": "cubic", "neighbours_ang": "12 Ir at 2.720", "bader_charge_e": 0.0}, "neighbours_ang": "6 Ir at 2.716, 6 Ir at 2.728", "move_off_the_site_ang": 0.0, "bader_charge_e": 0.7, "segregation_on_the_coarser_mesh_eV": 0.024}}, {"height_ang": -8.88, "role": "the reference", "stands_at_eV": 0.0, "r2SCAN": {"without_the_guest": {"stacking": "cubic", "neighbours_ang": "12 Ir at 2.719", "bader_charge_e": 0.0}, "neighbours_ang": "6 Ir at 2.716, 6 Ir at 2.726", "move_off_the_site_ang": 0.0, "bader_charge_e": 0.7}}], "change_in_the_fault's_energy_for_each_percent_of_those_sites_mJ_per_m2": {"about": "It's an estimate for dilute guests spread at random, with no segregation. One part sums the energies on the 5 atomic planes of Ir nearest the fault, and is uncertain by about 2.3, from the reference alone. The other is from the fault's own stress, as each per cent changes the lattice by −0.015%, taken as alike along all axes.", "r2SCAN": -7.4, "its_parts": {"from_the_sites": -7.5, "from_the_lattice": 0.1}}, "relaxation_volume_at_the_reference_from_the_cell's_pressure_r2SCAN_ang3": -0.6, "clean_fault_r2SCAN": {"energy_mJ_per_m2": 203, "expansion_along_the_normal_ang": 0.0, "volume_for_each_site_ang3": 14.22}, "perfect_crystal_r2SCAN": {"space_group": "Fm-3m (225)", "unstrained_cell_to_which_the_indices_refer": {"a_ang": 3.845, "b_ang": 3.845, "c_ang": 3.845, "alpha": 90.0, "beta": 90.0, "gamma": 90.0}, "bulk_modulus_at_fixed_shape_and_sites_GPa": 377}, "structures_r2SCAN": {"about": "The atoms are those nearest the guest, in Å from it, with z along the fault's normal.", "cell_ang": [[8.157, -4.709, 0.0], [0.0, 9.419, 0.0], [0.0, 0.0, 35.528]], "at_a_height_of_0.0_ang": ["Zn 0.000 0.000 0.000", "Ir -1.360 0.785 -2.224", "Ir -1.360 0.785 2.224", "Ir 0.000 -1.570 -2.224", "Ir 0.000 -1.570 2.224", "Ir 1.360 0.785 -2.224", "Ir 1.360 0.785 2.224", "Ir 1.355 2.363 0.000", "Ir 2.724 -0.008 0.000", "Ir -1.369 -2.355 0.000", "Ir 1.369 -2.355 0.000", "Ir -2.724 -0.008 0.000", "Ir -1.355 2.363 0.000", "Ir -2.709 -1.564 -2.221", "Ir -2.709 -1.564 2.221", "Ir 2.709 -1.564 -2.221", "Ir 2.709 -1.564 2.221", "Ir 0.000 3.128 -2.221", "Ir 0.000 3.128 2.221", "Ir -1.358 -0.784 -4.433", "Ir -1.358 -0.784 4.433", "Ir 0.000 1.568 -4.433", "Ir 0.000 1.568 4.433", "Ir 1.358 -0.784 -4.433", "Ir 1.358 -0.784 4.433", "Ir -4.078 -2.355 0.000", "Ir 0.000 4.709 0.000", "Ir 4.078 -2.355 0.000", "Ir 4.076 0.787 -2.226", "Ir 4.076 0.787 2.226"], "at_the_reference": ["Zn 0.000 0.000 0.000", "Ir 1.358 2.352 0.000", "Ir 2.716 0.000 0.000", "Ir -1.358 -2.352 0.000", "Ir 1.358 -2.352 0.000", "Ir -2.716 0.000 0.000", "Ir -1.358 2.352 0.000", "Ir 1.362 0.787 -2.227", "Ir -1.362 -0.787 2.227", "Ir 1.362 -0.787 2.227", "Ir 0.000 -1.573 -2.227", "Ir 0.000 1.573 2.227", "Ir -1.362 0.787 -2.227", "Ir 2.710 1.565 2.211", "Ir -2.710 -1.565 -2.211", "Ir 0.000 -3.129 2.211", "Ir 2.710 -1.565 -2.211", "Ir -2.710 1.565 2.211", "Ir 0.000 3.129 -2.211", "Ir -4.078 -0.788 2.218", "Ir 2.722 3.138 -2.218", "Ir -2.722 -3.138 2.218", "Ir 4.078 0.788 -2.218", "Ir 4.078 2.355 0.000", "Ir -1.356 -3.926 -2.218", "Ir 0.000 4.709 0.000", "Ir 2.722 -3.138 2.218", "Ir 1.356 -3.926 -2.218", "Ir 4.078 -0.788 2.218", "Ir -4.078 0.788 -2.218"]}, "run_times": ["r²SCAN relaxation of the perfect crystal, in the DFT code (1 atoms): 14 s on 8 vCPUs (AMD EPYC).", "r²SCAN relaxation of a fault, with single points of it and of the perfect crystal, in the DFT code, in which at least one calculation stopped for want of memory (16 atoms): 831 s on 16 vCPUs (AMD EPYC).", "a search of a guest's sites and forms on the learned potential PET-MAD (192 atoms): 74 s on 16 vCPUs (AMD EPYC).", "r²SCAN runs of the wide cell without a guest, in the DFT code (192 atoms): 200 s on 16 vCPUs (Intel Xeon).", "r²SCAN runs of the wide cell without a guest, in the DFT code (192 atoms): 569 s on 32 vCPUs (AMD EPYC).", "r²SCAN relaxation and single point of a guest at one site, in the DFT code, 5 runs (192 atoms): 2,262 to 4,595 s each on 32 vCPUs (AMD EPYC, Intel Xeon).", "PBEsol search for the perfect crystal's volume, in the DFT code (1 atoms): 5 s on 8 vCPUs (AMD EPYC).", "PBEsol single points on r²SCAN's structures, in the DFT code, 3 runs (192 atoms): 1,378 to 1,710 s each on 16 vCPUs (AMD EPYC).", "RPBE search for the perfect crystal's volume, in the DFT code (1 atoms): 4 s on 8 vCPUs (AMD EPYC).", "RPBE single points on r²SCAN's structures, in the DFT code, 3 runs (192 atoms): 1,000 to 2,778 s each on 16 vCPUs (AMD EPYC, Intel Xeon)."]}